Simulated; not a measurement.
{"material": "amorphous Si₅₀Mg₃₉B₁₁ oxide", "family": "silicate glasses and oxynitrides", "design": {"base": "Si", "second": "Mg", "second_percent": 39, "third": "B", "third_percent": 11, "fourth": null, "fourth_percent": 0, "nitrogen": 0}, "nominal_atomic_percent": {"B": 4.31, "Mg": 15.26, "O": 60.86, "Si": 19.57}, "method": "One cell of this glass, which learned potentials quenched from the melt and DFT then relaxed. One cell's values scatter about the glass's. Springs kept the hot anions from pairing. So fast a quench leaves more disorder than a real glass has, and the composition may really crystallise or unmix. VASP then calculated the cells in r²SCAN+rVV10 at one k-point, without spin. A cell counts as relaxed if no force is over 0.15 eV/Å. A learned potential proposes how the ions follow a strain or a field, and directions in which it slides are pinned. That can leave one cell's modulus a fifth too high. The moduli are Voigt's averages, an upper bound. Neighbours are counted within 1.32 times the cation's usual distance to its three nearest anions, and their means are over the cations. The mean bond length averages each kind of bond's median. The formation energy is from the elements' crystals and molecules, whose runs had their own cutoff and k-meshes, with no correction. The electrons' responses are plain r²SCAN's. The spectrum is of independent electrons on a finer mesh, with the empty bands raised by HSE06's shift. Tauc's line is fitted where α is 30,000 to 200,000 per cm, and no gap is given where it ends well below the cells' lowest transitions. The index is at 633 nm, from ε∞ in a finite field, with that spectrum's dispersion.", "check_against_measurements": {"summary": "Against measurements on dense films and bulk glasses of oxides and oxynitrides, this method's mean error, and its root-mean-square error in a change, were: density 1% low and 5% (45 cases); Young's modulus 18% low and 21% (29 cases); index 1% high and 3% (34 cases); dielectric constant κ 3% low and 37% (76 cases); Tauc gap 13% low and 23% (31 cases, and 1 with no value). Over amorphous materials of all sorts, they were 1% high and 2% for 50 bond lengths, and 1% high and 13% for 53 coordination numbers. No formation energy or thermal conductivity was compared.", "properties": {"density": {"bar": "met", "least_change_taken_as_resolved": "12%"}, "Young's modulus": {"bar": "missed, with an error in a change of 21% (23% among films), against a bar of 11% and 64% for predicting no change", "least_change_taken_as_resolved": "26%"}, "refractive index": {"bar": "missed, with an error in a change of 4.1% among films, against a bar of 3.5% and 19% for predicting no change", "least_change_taken_as_resolved": "7%"}, "dielectric constant κ": {"bar": "missed, with an error in a change of 37% (45% among films), against a bar of 15% and 90% for predicting no change", "least_change_taken_as_resolved": "57%"}, "Tauc gap": {"bar": "missed, with an error in a change of 23%, against a bar of 9% and 39% for predicting no change", "least_change_taken_as_resolved": "26%"}, "mean bond length": {"bar": "missed, with an error in a change of 2.7% among films, against a bar of 2% and 22% for predicting no change", "least_change_taken_as_resolved": "4%"}, "mean coordination number": {"bar": "missed, with an error in a change of 13% (15% among films), against a bar of 10% and 69% for predicting no change", "least_change_taken_as_resolved": "17%"}}}, "atoms_in_the_cell": {"B": 4, "Mg": 15, "O": 61, "Si": 20}, "density_g_per_cm3": 2.637, "youngs_modulus_gpa": 71.422, "mean_coordination": 4.103, "mean_bond_length_angstrom": 1.767, "formation_energy_ev_per_atom": -2.915, "static_dielectric_constant": 6.707, "refractive_index": 1.57, "tauc_gap_ev": 6.063, "bulk_modulus_gpa": 56.485, "shear_modulus_gpa": 27.699, "electronic_dielectric_constant": 2.433, "hse06_gap_between_levels_at_gamma_ev": 5.55, "failures": [], "structure_from_the_learned_potential": {"cubic_cell_side_angstrom": 10.767, "positions_angstrom": {"B": [[3.701, 4.656, 3.573], [1.275, 7.448, 0.942], [6.104, 4.603, 4.445], [7.839, 9.474, 1.806]], "Mg": [[9.576, 7.655, 0.55], [1.23, 1.121, 9.21], [8.132, 4.913, 6.569], [10.348, 9.189, 8.695], [3.908, 2.156, 4.348], [5.964, 2.916, 10.529], [6.769, 6.439, 2.022], [5.418, 3.092, 6.934], [0.165, 10.286, 1.216], [9.112, 0.141, 5.677], [8.313, 1.624, 2.514], [0.68, 6.171, 8.936], [0.873, 8.783, 3.62], [3.335, 10.362, 2.943], [2.648, 4.96, 0.496]], "O": [[7.694, 5.992, 8.617], [9.372, 9.274, 4.609], [5.297, 1.584, 5.681], [4.227, 8.286, 8.363], [7.644, 3.79, 10.233], [3.467, 5.977, 3.628], [5.009, 7.202, 1.909], [3.47, 3.347, 7.877], [0.593, 5.032, 3.722], [7.301, 8.357, 7.409], [0.83, 3.684, 7.666], [10.672, 10.648, 10.029], [6.08, 2.205, 8.566], [7.565, 8.371, 2.671], [9.747, 5.599, 5.855], [8.888, 3.327, 7.386], [4.603, 5.642, 7.969], [8.277, 6.171, 0.489], [7.497, 7.443, 5.045], [2.473, 0.841, 4.154], [0.606, 8.318, 1.742], [7.74, 0.991, 4.389], [7.454, 0.62, 6.873], [0.623, 7.177, 10.556], [2.474, 6.819, 1.31], [2.525, 3.169, 5.484], [2.726, 7.027, 6.655], [8.985, 8.135, 9.425], [8.989, 9.432, 1.149], [2.348, 5.335, 9.332], [2.844, 3.786, 2.905], [10.35, 2.246, 9.39], [6.798, 5.196, 3.501], [0.149, 1.004, 5.275], [0.495, 2.501, 3.139], [4.289, 9.458, 10.673], [1.771, 1.305, 7.266], [6.186, 9.767, 5.369], [4.371, 4.176, 10.309], [1.018, 4.242, 1.164], [0.521, 7.757, 7.737], [4.886, 1.103, 0.493], [2.993, 0.752, 9.505], [6.957, 10.527, 1.756], [4.794, 4.027, 4.109], [0.778, 7.34, 5.02], [2.458, 0.012, 1.232], [9.513, 1.336, 1.033], [6.445, 4.357, 5.766], [9.554, 6.888, 3.491], [9.908, 4.89, 9.306], [0.369, 10.608, 3.064], [6.373, 8.006, 9.833], [2.939, 8.522, 3.291], [5.202, 7.4, 6.103], [10.372, 10.534, 7.316], [8.135, 0.721, 9.457], [6.671, 2.317, 1.732], [1.661, 9.531, 6.052], [4.89, 0.745, 3.11], [5.88, 10.348, 8.733]], "Si": [[1.17, 3.922, 2.694], [10.094, 3.514, 8.354], [0.902, 0.164, 6.468], [5.196, 9.052, 9.419], [3.712, 4.63, 8.911], [4.193, 7.076, 7.304], [3.582, 7.231, 2.563], [8.543, 8.075, 3.988], [6.52, 8.304, 5.982], [6.875, 0.827, 8.421], [3.558, 0.163, 0.072], [7.605, 7.63, 8.833], [10.503, 6.08, 4.58], [2.123, 2.946, 6.962], [1.408, 7.918, 6.423], [0.945, 1.114, 3.814], [6.541, 0.615, 5.431], [9.495, 1.076, 10.243], [5.822, 0.967, 1.84], [8.33, 5.158, 9.98]]}}, "structure_relaxed_by_dft": {"cubic_cell_side_angstrom": 10.701, "positions_angstrom": {"B": [[3.674, 4.582, 3.462], [1.313, 7.496, 0.756], [6.099, 4.564, 4.373], [7.715, 9.409, 1.855]], "Mg": [[9.536, 7.719, 0.55], [1.032, 1.005, 8.934], [8.082, 4.953, 6.518], [10.456, 9.019, 8.78], [3.898, 2.149, 4.344], [5.933, 2.923, 10.492], [6.814, 6.381, 1.981], [5.438, 3.111, 6.908], [0.166, 10.308, 1.29], [9.107, 0.156, 5.757], [8.315, 1.844, 2.614], [0.686, 6.123, 8.786], [1.009, 8.621, 3.506], [3.38, 10.297, 2.984], [2.617, 4.852, 0.464]], "O": [[7.658, 6.017, 8.592], [9.228, 9.184, 4.787], [5.298, 1.603, 5.678], [4.081, 8.268, 8.33], [7.61, 3.807, 10.206], [3.394, 5.897, 3.44], [5.033, 7.057, 1.757], [3.524, 3.366, 7.785], [0.539, 4.929, 3.625], [7.169, 8.348, 7.388], [0.836, 3.469, 7.636], [10.541, 10.556, 10.072], [6.058, 2.231, 8.541], [7.469, 8.315, 2.748], [9.741, 5.538, 5.821], [8.795, 3.324, 7.311], [4.632, 5.658, 7.977], [8.315, 6.176, 0.502], [7.404, 7.312, 5.073], [2.466, 0.783, 4.239], [0.611, 8.25, 1.645], [7.757, 1.038, 4.405], [7.432, 0.587, 6.886], [0.681, 7.398, 10.245], [2.48, 6.799, 1.115], [2.528, 3.24, 5.405], [2.657, 6.855, 6.664], [8.871, 8.21, 9.402], [8.91, 9.417, 1.276], [2.314, 5.266, 9.248], [2.818, 3.672, 2.826], [10.173, 2.195, 9.347], [6.843, 5.094, 3.421], [0.177, 0.966, 5.325], [0.479, 2.398, 3.118], [4.094, 9.487, 10.601], [2.069, 1.236, 7.091], [6.159, 9.726, 5.293], [4.348, 4.156, 10.27], [0.966, 4.158, 1.103], [0.404, 7.646, 7.553], [4.782, 1.168, 0.518], [2.755, 0.935, 9.569], [6.721, 10.328, 1.668], [4.785, 4.001, 4.011], [0.849, 7.21, 4.879], [2.385, 0.09, 1.363], [9.435, 1.361, 1.124], [6.398, 4.372, 5.712], [9.482, 6.864, 3.475], [9.872, 4.862, 9.217], [0.363, 10.426, 3.16], [6.242, 8.0, 9.798], [3.001, 8.439, 3.151], [5.069, 7.434, 6.046], [10.69, 10.502, 7.488], [7.998, 0.675, 9.513], [6.671, 2.278, 1.707], [1.734, 9.363, 5.912], [4.876, 0.8, 3.13], [5.728, 10.329, 8.681]], "Si": [[1.143, 3.815, 2.628], [10.005, 3.45, 8.295], [1.125, 0.115, 6.383], [5.051, 9.041, 9.39], [3.717, 4.615, 8.86], [4.129, 7.044, 7.281], [3.598, 7.149, 2.386], [8.461, 8.011, 4.052], [6.439, 8.267, 5.946], [6.798, 0.82, 8.418], [3.407, 0.285, 0.131], [7.506, 7.658, 8.817], [10.442, 5.996, 4.504], [2.194, 2.902, 6.888], [1.385, 7.782, 6.314], [0.938, 1.036, 3.841], [6.537, 0.629, 5.416], [9.377, 1.045, 10.27], [5.78, 0.955, 1.82], [8.315, 5.162, 9.922]]}}, "run_times": ["melt and quench on the learned potential PET-MAD-S 1.6 (with VASP's single points, to correct its pressure), 6 runs (97 to 102 atoms): 5,078 to 7,104 s each on 4 vCPUs (AMD EPYC).", "r²SCAN+rVV10 relaxation in VASP, 6 runs (97 to 102 atoms): 211 to 591 s each on 16 vCPUs (AMD EPYC, Intel Xeon).", "r²SCAN response to a field in VASP, 4 runs (97 to 100 atoms): 903 to 1,983 s each on 16 vCPUs (AMD EPYC, Intel Xeon).", "r²SCAN+rVV10 force constants in VASP, 4 runs (97 to 100 atoms): 374 to 542 s each on 16 vCPUs (AMD EPYC, Intel Xeon).", "r²SCAN+rVV10 elastic constants in VASP, 6 runs (97 to 102 atoms): 549 to 980 s each on 16 vCPUs (AMD EPYC, Intel Xeon).", "HSE06 levels in VASP, 4 runs (97 to 100 atoms): 110 to 130 s each on 16 vCPUs (AMD EPYC).", "r²SCAN optical spectrum in VASP, 4 runs (97 to 100 atoms): 458 to 660 s each on 16 vCPUs (AMD EPYC)."]}